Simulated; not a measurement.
{"step": "CH3N(CH2)CH3* → CH3N(CH)CH3* + H*", "face": "NiAl(110)", "about": "Part of a network of reactions for the thermal atomic layer deposition of NiAl on itself. The slab was cut from the crystal at rev-vdW-DF2's lattice (a = 2.881 Å), and is 6.2 Å thick, with its lowest 50% of atoms held and Al and Ni outermost. In rev-vdW-DF2 it had the lowest surface energy of 8 endings of 5 low-index faces that aren't polar, each in its smallest cell, at chemical potentials midway between those of the film's equilibria with its two neighbouring solids. In rev-vdW-DF2's tests of this slab with Cl, CO and an adatom, a finer k-mesh than the energies' moved an energy of adsorption by up to 0.02 eV (1.2%), a wider cell (where the site was the same) by 0.01 eV (1.1%), and more held layers by 0.04 eV (2.9%), where the percentages are of those energies' mean size.", "method": "Plane-wave PAW DFT in our DFT code. rev-vdW-DF2 made the structures and vibrations, from starts that learned potentials proposed, and r²SCAN+rVV10, optB88-vdW and RPBE are single points on those structures. optB88-vdW is close kin to rev-vdW-DF2, so their agreement shows little, and RPBE has no dispersion, so it binds large fragments too weakly. A star marks what is adsorbed. Each fragment is alone in its cell on a clean face, where a film that grows is crowded and rough. Energies are electronic, with no zero-point energy unless they say so. The slab is Al32Ni32, with its lowest 32 atoms held, in a cell of 0.94 nm² by 25 Å, with a dipole correction. Its k-mesh is 2×2 shifted for structures and 3×3 for energies, which are extrapolated from a Gaussian smearing of 0.2 eV. Each energy had a search for lower electronic states. rev-vdW-DF2's also tested for a magnet, and the other methods have spin only where it found one. Wavenumbers are with the slab held still, so by the reduced mass the stretch of a bond to one of its atoms is too low, by up to about half where that atom is much the lighter. Reactants and products are each at their lowest found, and apart, from runs that aren't among those timed here. Atoms count as bonded within 1.22 times the sum of their covalent radii plus 0.1 Å, and hollows of different stacking aren't told apart.", "search": "The learned potential PET-MAD began 18 scans and 40 guesses with the bonds half made, and refined the lowest, which it also tried at 24 other places. Another learned potential climbed from 32 copies of the lowest tops. DFT tried 2 of the lowest paths, and a lower one may exist. Moves between sites and conformers are taken to be faster than the step. One calculator jumped between all these structures, which is the likely cause of any warning on its trajectory's energy.", "known_errors": ["Against 15 barriers of small molecules on Ru, Rh, Ir and NiAl, derived from measurements (three are those of functionals that match molecular beams, one of them RPBE), the mean absolute error was 0.41 eV (46% of the mean size) in rev-vdW-DF2, 0.50 (55%) in r²SCAN+rVV10, 0.35 (39%) in optB88-vdW and 0.16 (18%) in RPBE. On average rev-vdW-DF2 put the 7 from the gas 0.56 eV (77%) too low, the 5 splittings on the surface 0.29 eV (31%) too low and the 3 recombinations 0.28 eV (22%) too high. In rev-vdW-DF2, 29 differences between them of over 0.2 eV (0.87 on average) were 58% off, and 86% had the right sign. So rev-vdW-DF2 missed our pass mark (0.2 eV and 25%, with differences under 50% off and 85% right in sign). RPBE met it. Trends between faces are barely tested. No measured case had a halogen, a precursor or a large ligand, or was on Mo or a silicide.", "A random 162 steps were searched again on PET-MAD alone, about three times as hard and from another seed. In rev-vdW-DF2 its top was over 0.1 eV lower (about 14% of a typical barrier) in 24, and that much higher in 11. Only 10 of the lower ones were converged saddles that lead to the products, and those were at most 0.5 eV lower.", "As a test of the program alone, VASP made r²SCAN+rVV10 single points on the same structures for 1099 steps of smaller fragments without spin. Its barriers differed from our DFT code's by a mean 0.004 eV (0.6% of their mean size), and by at most 0.03."], "outcome": "The top is a saddle that was converged on DFT's forces, with a negative curvature along its mode. DFT relaxations from its two sides gave the structures before and after it. Those could stop at 0.05 eV/Å, so either may be a shelf and no true minimum.", "top_above_the_reactants_eV": {"rev-vdW-DF2": 0.7, "r²SCAN+rVV10": 0.66, "optB88-vdW": 0.74, "RPBE": 0.85, "range": "0.19 eV, 26% of their mean size (0.08 eV without RPBE)"}, "reaction_energy_eV": {"rev-vdW-DF2": 0.22, "r²SCAN+rVV10": 0.13, "optB88-vdW": 0.25, "RPBE": 0.37, "range": "0.24 eV, 99% of their mean size (0.12 eV without RPBE)", "signs": "agree"}, "rates": {"about": "By transition-state theory, at kT/h over the highest in free energy of the top and the two sides, with no tunnelling, diffusion or count of equivalent paths. Where two fragments meet, a constant is per site, and is to be multiplied by both coverages. The adsorbate's atoms vibrate harmonically on a rigid slab, with imaginary modes and those under 50 cm⁻¹ raised to that, which understates the entropy of what is loosely bound.", "°C": [200, 300, 400], "forward": {"rev-vdW-DF2_zero_point_change_to_the_top_eV": -0.16, "rev-vdW-DF2_prefactor_over_the_top_at_300_°C_per_s": "3.9e+12", "log10_rate_constant_per_s": {"rev-vdW-DF2": [6.8, 7.8, 8.6], "r²SCAN+rVV10": [7.2, 8.2, 8.9], "optB88-vdW": [6.3, 7.5, 8.3], "RPBE": [5.1, 6.5, 7.5], "range": [2.1, 1.7, 1.4], "range_without_RPBE": [0.9, 0.7, 0.6]}}, "backward": {"rev-vdW-DF2_zero_point_change_to_the_top_eV": 0.0, "rev-vdW-DF2_prefactor_over_the_top_at_300_°C_per_s": "1.0e+13", "log10_rate_constant_per_s": {"rev-vdW-DF2": [7.8, 8.8, 9.4], "r²SCAN+rVV10": [7.2, 8.3, 9.0], "optB88-vdW": [7.7, 8.6, 9.3], "RPBE": [7.8, 8.8, 9.4], "range": [0.6, 0.5, 0.4], "range_without_RPBE": [0.6, 0.5, 0.4]}}}, "in_rev-vdW-DF2": {"apart": {"CH3N(CH2)CH3*": "C to 1 Ni; N to 1 Al", "CH3N(CH)CH3*": "C to 2 Al and 1 Ni; N to 1 Al", "H*": "H to 1 Al and 2 Ni"}, "along_the_path": {"before": {"eV_against_the_top_on_the_structures_mesh": -0.61, "parting_C1–H3_Å": 1.13, "bonded": "C to 1 Al and 1 Ni; N to 1 Al"}, "top": {"eV_against_the_top_on_the_structures_mesh": 0.0, "parting_C1–H3_Å": 1.77, "bonded": "C to 1 Al and 1 Ni; H to 1 Ni; N to 1 Al"}, "after": {"eV_against_the_top_on_the_structures_mesh": -0.18, "parting_C1–H3_Å": 2.48, "bonded": "C to 2 Al and 1 Ni; H to 1 Al and 1 Ni; N to 1 Al"}}, "at_the_top": {"bonds_to_the_slab_Å": {"C1–Ni(s)": [2.02], "C1–Al(s)": [2.04], "H3–Ni(s)": [1.49], "N4–Al(s)": [2.07]}, "own_bonds_Å": {"C1–N4": 1.5, "N4–C5": 1.49, "N4–C9": 1.48}, "bader_charge_e": -1.03, "bader_charges_e": {"C1": -0.48, "N4": -1.13, "C5": 0.28, "C9": 0.28}, "work_function_eV": {"clean": 4.89, "with_it": 3.88}, "d_band_centre_of_the_bonded_atoms_when_clean_eV": -1.53, "largest_move_of_a_slab_atom_Å": 0.16, "wavenumbers_cm-1": "757i 101 123 170 225 238 261 269 373 394 466 541 580 793 915 928 983 1066 1124 1131 1189 1231 1371 1401 1411 1418 1434 1438 1890 2902 2910 2922 2975 2990 3011 3016", "structure_Å": "C1 0.00 0.00 1.54; H2 0.65 0.24 2.40; H3 1.12 -1.36 1.33; N4 -1.27 -0.63 2.02; C5 -2.07 0.33 2.81; H6 -3.03 -0.14 3.09; H7 -1.51 0.62 3.72; H8 -2.28 1.22 2.20; C9 -1.04 -1.83 2.86; H10 -2.01 -2.25 3.18; H11 -0.44 -1.56 3.75; H12 -0.51 -2.60 2.28; Al(s) -0.20 1.42 0.08; Ni(s) 0.72 -1.00 -0.06; Al(s) -1.93 -1.00 0.09"}}, "run_times": ["a search for a fragment's poses with the learned potential PET-MAD (76 atoms): 421 s on 16 vCPUs (AMD EPYC).", "a search for a step's saddles with the learned potential PET-MAD (76 atoms): 620 s on 16 vCPUs (AMD EPYC).", "rev-vdW-DF2 search for a saddle and its ends in our DFT code, with the learned potential PET-MAD choosing the steps (76 atoms): 336 s on 16 vCPUs (AMD EPYC).", "rev-vdW-DF2 relaxation of a slab in our DFT code (64 atoms): 23 s on 16 vCPUs (AMD EPYC).", "rev-vdW-DF2 single point on a slab in our DFT code, with a search for lower electronic states, 3 runs (64 to 76 atoms): 12 to 205 s each on 16 vCPUs (AMD EPYC).", "r²SCAN+rVV10 single point on a slab in our DFT code, with a search for lower electronic states, 2 runs (64 to 76 atoms): 68 to 145 s each on 16 vCPUs (AMD EPYC).", "optB88-vdW single point on a slab in our DFT code, with a search for lower electronic states, 2 runs (64 to 76 atoms): 25 to 43 s each on 16 vCPUs (AMD EPYC).", "RPBE single point on a slab in our DFT code, with a search for lower electronic states, 2 runs (64 to 76 atoms): 17 to 25 s each on 16 vCPUs (AMD EPYC).", "searches for saddles and their ends with a learned potential, and not DFT (76 atoms): 21 s on one shared H100.", "rev-vdW-DF2 force constants of an adsorbate by finite differences in our DFT code, 2 runs (76 atoms): 414 to 463 s each on 16 vCPUs (AMD EPYC)."]}